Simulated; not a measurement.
{"formula": "NH4NiWSe4", "space_group": "P1", "property": "electric field gradients and quadrupole couplings", "method": {"name": "r²SCAN+rVV10", "program": "our DFT code", "known_error": "In our tests on 74 crystals, none a known magnet or with a U, 83 quadrupole couplings lay typically 10% from the measured ones, but small ones can be far off, and in four salts with nearly degenerate d orbitals Fe's Mössbauer splittings were mostly 1.6 to 3 times too large."}, "notes": ["The gradients are for atoms at rest. Vzz is the tensor's principal value of largest size. A coupling is the size of eQVzz/h, for the isotope's tabulated quadrupole moment Q (Stone, IAEA, INDC(NDS)-0833, 2021). A site's number counts its element's sites in the structure's order.", "Spin–orbit coupling is left out, which can move the gradients at and beside W. In our tests it moved some heavy elements' by next to nothing, and Bi's in Bi₂Se₃ by over half.", "The gradient at Ni is less sure than the known error says. In our repeats of gradients over 0.3 × 10²¹ V/m² that passed our other checks, our DFT code's and VASP's sizes differed by over a quarter at 17 of 48 sites of Ni and 12 of 44 of Ir, against 4% of all others.", "We haven't compared a gradient at W with measurement, so the known error doesn't cover it.", "The gradients are those of the magnetic state, whose order, uneven filling of the orbitals or slight distortion can give a site a gradient or an asymmetry that the structure's symmetry forbids. Where it makes a site's atoms differ, the largest is given. An NQR line leaves out the hyperfine field of that order, which would split it.", "Our tests had no ²H, and no ¹⁴N in a molecule. Where water or a CH₃, NH₃ or NH₄ group turns, a measured coupling is an average, and can be far smaller.", "The remaining notes are on the crystal's structure and ground state.", "r²SCAN's large moments can open a gap in a chalcogenide or pnictide of Fe, Co or Ni that is really a metal, as FeSe is, though a real gap may also be over twice as wide.", "r²SCAN+rVV10 can choose the wrong magnetic order, or give one to a crystal that really has none."], "structure": {"cell": {"a": 5.518, "b": 6.383, "c": 6.535, "alpha": 76.96, "beta": 64.91, "gamma": 64.73}, "sites": [["N", "1a", 0, 0, 0], ["H", "1a", 0.0581, 0.0356, 0.8269], ["H", "1a", 0.1812, 0.9057, 0.0377], ["H", "1a", 0.8709, 0.905, 0.056], ["H", "1a", 0.8898, 0.1544, 0.0794], ["Ni", "1a", 0.2605, 0.4959, 0.501], ["W", "1a", 0.7543, 0.4958, 0.4992], ["Se", "1a", 0.1989, 0.1809, 0.4255], ["Se", "1a", 0.3974, 0.4012, 0.8124], ["Se", "1a", 0.62, 0.5898, 0.1824], ["Se", "1a", 0.8112, 0.8086, 0.5754]], "relaxed_in": "r²SCAN+rVV10", "starting_structure": "a calculated one from the Alexandria database"}, "values": {"sites": {"N": {"Vzz_1e21_V_per_m2": -0.4, "asymmetry": 0.68, "Vzz_axis": "towards a neighbouring H", "isotope": "14N", "quadrupole_coupling_size_MHz": 0.197, "highest_NQR_line_MHz": 0.181}, "H1": {"Vzz_1e21_V_per_m2": 2.79, "asymmetry": 0.0, "isotope": "2H", "quadrupole_coupling_size_MHz": 0.193, "highest_NQR_line_MHz": 0.145}, "H2": {"Vzz_1e21_V_per_m2": 3.16, "asymmetry": 0.01, "isotope": "2H", "quadrupole_coupling_size_MHz": 0.218, "highest_NQR_line_MHz": 0.164}, "H3": {"Vzz_1e21_V_per_m2": 3.05, "asymmetry": 0.01, "isotope": "2H", "quadrupole_coupling_size_MHz": 0.211, "highest_NQR_line_MHz": 0.159}, "H4": {"Vzz_1e21_V_per_m2": 2.97, "asymmetry": 0.01, "isotope": "2H", "quadrupole_coupling_size_MHz": 0.205, "highest_NQR_line_MHz": 0.154}, "Ni": {"Vzz_1e21_V_per_m2": -14.2, "asymmetry": 0.23, "isotope": "61Ni", "quadrupole_coupling_size_MHz": 55.5, "highest_NQR_line_MHz": 28.0}, "W": {"Vzz_1e21_V_per_m2": -18.8, "asymmetry": 0.32}, "Se1": {"Vzz_1e21_V_per_m2": 10.1, "asymmetry": 0.69}, "Se2": {"Vzz_1e21_V_per_m2": -3.04, "asymmetry": 0.55}, "Se3": {"Vzz_1e21_V_per_m2": 2.54, "asymmetry": 0.16}, "Se4": {"Vzz_1e21_V_per_m2": 10.7, "asymmetry": 0.51}}}, "ground_state": {"method": "r²SCAN+rVV10", "program": "our DFT code", "energy_above_hull_meV_per_atom": 43, "magnetic_order": "antiferromagnetic"}, "notes_on_the_results": {"notes": ["By Löwdin's projections, N's p orbital along the axis of Vzz holds 1.41 electrons, and the two across it 1.40 each on average. These counts move charge from anions to cations, so they compare only between sites with like neighbours, and to about 0.03 electron. In our tests an imbalance of under 0.2 electron followed the gradient poorly."]}, "run_times": {"this_property": ["Our DFT code, r²SCAN+rVV10 single point with electric field gradients (22 atoms, 126 k-points, spin-polarised): 3.2 min on 16 vCPUs (Intel Xeon).", "Our DFT code, r²SCAN+rVV10 single point (22 atoms, 126 k-points, spin-polarised): 2.4 min on 16 vCPUs (Intel Xeon).", "Together these used 89 vCPU-minutes."]}}